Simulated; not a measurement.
{"formula": "PtP2S6", "space_group": "C2", "property": "point defect", "of": {"defect": "interstitial H"}, "method": {"name": "HSE06 supercell at one k-point, with the atoms held where r²SCAN+rVV10 left them after a search in PBEsol, and corrected for its size", "program": "VASP 6.6.1, with our DFT code for the band gap and the permittivities, and pydefect 0.10.1 for the correction"}, "notes": ["Charges from +3 to −1 were calculated, in a supercell of 54 atoms whose images lie 10.0 Å apart. There, at one mean-value k-point, away from Γ, VASP relaxed 18 defect structures with PBEsol, and then, with r²SCAN+rVV10, the best at each charge that the defect held. A relaxation stops, often at its first step in the second functional, once it is predicted to gain under 4 meV more in the first or 8 meV in the second, and that gain is counted. One that runs out of steps may have up to 50 meV left. The size correction (after Kumagai and Oba) uses a static permittivity of 5.3 to 11.5 by axis.", "Only its likeliest places were calculated, so a lower one may have been missed. Only the nearest neighbours are listed, so longer bonds may be left out.", "The remaining notes are on the crystal's structure and ground state.", "The gap in r²SCAN+rVV10 is typically 20 to 30% too narrow, by our tests."], "structure": {"cell": {"a": 5.784, "b": 10.016, "c": 6.705, "beta": 106.22}, "sites": [["Pt", "2a", 0, 0, 0], ["P", "4c", 0.0548, 0.6667, 0.1679], ["S", "4c", 0.2378, 0.8411, 0.2447], ["S", "4c", 0.2372, 0.1596, 0.2427], ["S", "4c", 0.2398, -0.0002, 0.7568]], "relaxed_in": "r²SCAN+rVV10", "starting_structure": "a calculated one from the Alexandria database"}, "values": {"host_band_gap_eV": 1.91, "stable_charges": [1, 0, -1], "transition_levels": [{"charges": "+1/0", "above_valence_band_eV": 1.41, "below_conduction_band_eV": 0.5}, {"charges": "0/-1", "above_valence_band_eV": 1.67, "below_conduction_band_eV": 0.24}]}, "ground_state": {"method": "r²SCAN+rVV10", "program": "our DFT code", "energy_above_hull_meV_per_atom": 8, "magnetic_order": "none"}, "notes_on_the_results": {"notes": ["VASP then ran HSE06 on three of the defect's structures and on the perfect cell, with the atoms held. Those are the states that were stable in r²SCAN or might become so, and the hybrid hasn't tested any other charge. The valence-band top is the perfect cell's highest level, moved by r²SCAN's step from its k-point to the true top, and the gap of 1.9 eV is HSE06's by our DFT code. These values leave out spin–orbit coupling, which narrows the ground state's gap by 0.06 eV.", "As the Fermi level rises through the gap, the defect's charge goes from +1 to 0, then −1. (+1/0) lies 1.41 eV above the valence-band top and 0.50 eV below the conduction-band bottom. (0/−1) lies 1.67 eV above the valence-band top and 0.24 eV below the conduction-band bottom.", "Counting from the valence-band top, the study from r²SCAN+rVV10's energies, in the same gap, has (+1/0) at 1.42 eV; (0/−1) at 1.67 eV.", "At a charge of +1, it has 1 S at 1.38 Å. At a charge of 0, with one unpaired electron and 55% of the atoms' spin on one Pt, it has 1 S at 1.37 Å. At a charge of −1, it has 1 S at 1.36 Å."], "on_the_method": {"known_error": "This sort of defect wasn't checked systematically, but donors' levels deeper than 0.1 eV were 0.3 eV from measured ones on average, and anion vacancies' 0.5 eV."}}, "run_times": {"this_property": ["Our DFT code, r²SCAN single point, 2 runs (9 atoms): 7 s (48 k-points) and 19 s (192 k-points) on 4 vCPUs (AMD EPYC).", "Our DFT code, r²SCAN single point with band energies, 3 runs (9 atoms, 48 k-points): from 9 s (bands at 10 k-points) to 23 s (bands at 120 k-points) on 4 vCPUs (AMD EPYC), summing to 44 s.", "Our DFT code, HSE06 single point with band energies (9 atoms, 100 k-points, bands at 8 k-points): 1.9 min on 16 vCPUs (Intel Xeon).", "Our DFT code, r²SCAN single point with band energies (9 atoms, 100 k-points, bands at 4 k-points): 11 s on 4 vCPUs (Intel Xeon).", "Our DFT code, r²SCAN DFPT Γ-point phonons, permittivity and Born charges with their ground state (9 atoms, 108 k-points, further k-points of its own for the field's response): 54 s on 16 vCPUs (Intel Xeon).", "pydefect, finite-size charge corrections, 20 runs: 2 to 4 s each on 4 vCPUs, summing to 55 s.", "Its runs, timed or not, include those on the perfect crystal, and the semilocal search for the defect's structures."]}}